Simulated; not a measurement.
{"subject": "A step of wet etching: the Ga–P bond of Ga(OH)₂(H₂O)–PH₂, attacked in water by H₃PO₄, with no further water molecules", "context": "The cluster is a free molecule that stands for one site of GaP, with no lattice to hold it. A metal starts with at most four neighbours here, fewer than it has in many solids, and so may react far more easily than its film. Its levels include its uptake of water, which is taken to be fast, so they aren't like for like with a nonmetal's. It can take up only the case's own few waters, which it shares with any second metal, so it may still have too few. The etchant is met in hot phosphoric acid. Clusters and etchants are crossed systematically, so this needn't be a workable etch, and one step's rate isn't a film's etch rate.", "cluster_smiles": "[OH][Ga:1]([OH])(<-[OH2])[PH2:2]", "etchant_smiles": "[OH:3]P(O)(O)=O", "numbered_atoms": "1 is the centre, 2 leaves it, and 3 or an atom like it attacks. Protons on N, O, S and halogens are free to move, so the names are of the starting forms.", "total_charge": 0, "method": {"search": "A learned potential (OrbMol-v2), with a correction for the solvent that we fitted to DFT, searched at random for the complexes, intermediates and saddles, with protons passing directly or by way of the other molecules. It kept only paths on which the named etchant breaks the named bond, though a water may bind the centre too, and which leave the cluster's other bonds whole. So an attack by another of the molecules, on another bond or on a capping group may be faster. Most of that search ran on a quicker network that we taught to copy the potential, which then refined the lowest. A second search tried more of the waters on each metal, and other ways of sharing them and their protons, at the minima and saddles of the likelier paths, and a third did so again at those that then seemed to decide the barrier. DFT converged those that seemed clearly lower, and ωB97M-V chose among them. B3LYP-D4 binds each of a metal's ligands about 10 kJ/mol more weakly than ωB97M-V. That, and its liking for H₃O⁺, were then allowed for in choosing those forms, the paths and the side wells. All structures are closed shells, so no path by way of radicals, or of the solid's own electrons and holes, was searched.", "structures_and_vibrations": "B3LYP-D4 in PySCF, in a C-PCM continuum of water with SMD's radii (but at least 2 Å for metals), then converged the lowest candidates, followed each saddle downhill to both its ends by relaxations in short steps, and gave the vibrations, by differences of its forces. Its basis is def2-SVP on H to F, and def2-TZVP on heavier atoms without the main groups' f functions, with diffuse functions on N, chalcogens and halogens. Every structure, vibration and energy here is from DFT or beyond. ", "energies": "Final energies are single points by PySCF, in the def2-TZVPD basis with density fitting, in SMD's continuum of water at 25 °C, with SMD18's radii for Br and I and at least 2 Å for each metal. Elements past Kr have def2's scalar-relativistic core potentials, and there is no other relativity, no spin–orbit coupling and no counterpoise correction. The second continuum is C-PCM, with 1.2 times the van der Waals radii (1.32 Å for H, and at least 2.4 Å for metals) and no surface tensions. The values in a vacuum are on the same structures. There most ions with two or more negative charges don't bind their last electrons, which only the basis holds in. CCSD(T) is a composite estimate of its basis limit in a vacuum, with ωB97M-V's solvation energy added: Hartree–Fock in quadruple zeta, MP2's correlation extrapolated from triple and quadruple zeta (both by PySCF), and Psi4's DLPNO-CCSD(T) less its local MP2 in triple zeta, with its normal cut-offs, but for a tight one on pairs and looser ones on triples. The bases are jun-cc-pV(n+d)Z for H, B to F and Al to Cl, cc-pwCVnZ for the d block, and aug-cc-pwCVnZ less its highest diffuse shell for the heavier p block, with core potentials from Cu on. The d block's outer cores and the heavier p block's d shells are correlated, and other cores are frozen. On 14 small reactions of ours, the local approximation was 0.014 eV (0.6% of their mean size) from canonical CCSD(T) on average, and at most 0.04 eV (3%), and bound every complex a little too weakly.", "charges_and_bond_orders": "Charges, Wiberg's bond orders (both in intrinsic atomic orbitals) and frontier levels are ωB97M-V's in SMD. Atoms are numbered by their lines in that point's own structure, and angles are in degrees.", "free_energies": "A free energy adds to each method's energy the zero-point and thermal terms of a rigid rotor and harmonic oscillator, with Grimme's free-rotor entropy for soft modes, at 1 mol/L. Each state is the lowest arrangement that was found for it, with no symmetry number or entropy of conformers, so values are for one bond. Changes of conformer and of hydrogen bonds, the moves of protons away from an intermediate's centre or within the reactants' and products' complexes, and a metal's uptake of water are all taken to be fast.", "barriers_and_rates": "The barrier is the largest rise in free energy along the path, from the separate reactants, their complex, or any intermediate that is reached before that rise's top. B3LYP-D4, with estimated thermal terms, judges which minima off the path are so reached. But where such a minimum seemed deep enough to raise the barrier, and its way in lay within about 30 kJ/mol of that top, ωB97M-V at 25 °C settles it for all methods. Every method's barrier is along the path that is lowest by ωB97M-V, which needn't be its own lowest. Rates are Eyring's, with no tunnelling or recrossing. The continuum is that of pure water at 25 °C at every temperature, which is a rough stand-in for a hot or concentrated bath, and its own entropy is counted in the energy. Bringing molecules together costs a gas's entropy here, so a barrier from the separate reactants probably grows too fast with temperature, by roughly 15 kJ/mol in 100 K, and these rates give no reliable activation energy."}, "known_errors": "These calculations missed their check against measurements, in every method. On 31 measured rates of molecules in water, ωB97M-V's barriers are 13 kJ/mol (17%) off on average, which is over a hundredfold in rate. It orders 49 of 53 clearly different pairs of molecules' rates rightly, but its differences are about as far off as the measured ones are large. Against 19 etch rates of Si, Ge and their compounds, each taken as one site's barrier, it's 27 kJ/mol (30%) off, and orders only 16 of 21 clear pairs rightly, so it doesn't predict selectivities. Its 22 activation energies are 30 kJ/mol (51%) too low on average. No molecule tested an oxidation, fluoride's attack on Si, or any bond of Si or Ge but Si–O, and nothing tested HfO₂, ZrO₂, a low-k film or any III–V compound but AlN. For metals, ωB97M-V's barriers are 15 kJ/mol (29%) too low on average for eight exchanges on dissolved Al and Ga. Against nine etch rates of metals' oxides they are 44 (54%) too low, and order only 8 of 14 clear pairs rightly. In our own tests, three new searches in place of the one, with an earlier and less thorough way of following them up, moved 102 barriers by 4 kJ/mol (6%) on average, 13 of them by over 10, and by at most 26. Converging and vibrating the structures again in a triple-zeta basis on every atom moved 21 smaller cases' barriers by 1.2 kJ/mol (1.4%) on average, and by at most 4. The forces leave out the grid's response. Adding it, on a finer grid, moved 34 structures' free energies by 0.3 kJ/mol on average (0.4% of a typical barrier), and by at most 3.", "separate_reactants": {"about": "The zero of every level is the cluster alone at 1 mol/L, and the etchant together with its waters at 1 mol/L, each in the continuum. Its metal has taken up no more water there, so the other levels include any that it then binds.", "cluster": {"centre": "Ga2", "centre's_charge": 1.12, "centre's_neighbours": [{"atoms": "Ga2–P5", "group": "PH₂, which leaves", "length_ang": 2.334, "bond_order": 0.93, "charge": -0.23}, {"atoms": "Ga2–O1", "group": "OH", "length_ang": 1.851, "bond_order": 0.69, "charge": -0.94, "hydrogen_bonds_accepted": 0, "angle_from_the_leaving_atom": 122}, {"atoms": "Ga2–O3", "group": "OH", "length_ang": 1.849, "bond_order": 0.69, "charge": -0.94, "hydrogen_bonds_accepted": 0, "angle_from_the_leaving_atom": 123}, {"atoms": "Ga2–O4", "group": "OH₂", "length_ang": 2.085, "bond_order": 0.33, "charge": -0.68, "hydrogen_bonds_accepted": 0, "angle_from_the_leaving_atom": 106}], "highest_filled_eV": -9.185, "lowest_empty_eV": 0.52}, "etchant_with_its_waters": {"molecules": "H₃PO₄", "highest_filled_eV": -11.412}}, "mechanism": "binding first: the metal takes a new group, beside its waters or in place of one, and the bond breaks afterwards", "lowest_path_found": [{"point": "the reactants' complex", "molecules": "GaH₇PO₃⁺ + H₂PO₄⁻", "free_energy_at_25_C_kJ_per_mol": {"ωB97M-V": -31.5, "PBE0-D3(BJ)": -42.4, "r²SCAN-D4": -42.0, "LC-ωPBE-D3(BJ)": -33.8, "ωB97M-V in C-PCM": -29.4}, "energy_without_thermal_terms_by_ωB97M-V_kJ_per_mol": -92.7, "centre": "Ga2", "centre's_charge": 1.14, "centre's_neighbours": [{"atoms": "Ga2–P5", "group": "PH₂, which leaves", "length_ang": 2.313, "bond_order": 1.01, "charge": -0.16}, {"atoms": "Ga2–O1", "group": "OH₂", "length_ang": 1.973, "bond_order": 0.44, "charge": -0.7, "hydrogen_bonds_accepted": 0, "angle_from_the_leaving_atom": 117}, {"atoms": "Ga2–O3", "group": "OH", "length_ang": 1.853, "bond_order": 0.67, "charge": -0.86, "hydrogen_bonds_accepted": 1, "angle_from_the_leaving_atom": 127}, {"atoms": "Ga2–O4", "group": "OH₂", "length_ang": 1.98, "bond_order": 0.44, "charge": -0.7, "hydrogen_bonds_accepted": 0, "angle_from_the_leaving_atom": 112}]}, {"point": "saddle 1", "what": "Between the two ends of its descents, Ga2–O10 forms and H12 moves from O6 to O3.", "unstable_mode_per_cm": "361i", "that_mode_mostly_changes": ["O3–H12", "O6–H12"], "free_energy_at_25_C_kJ_per_mol": {"ωB97M-V": -15.5, "PBE0-D3(BJ)": -20.2, "r²SCAN-D4": -27.9, "LC-ωPBE-D3(BJ)": -15.3, "ωB97M-V in C-PCM": -30.6}, "energy_without_thermal_terms_by_ωB97M-V_kJ_per_mol": -65.5, "centre": "Ga2", "centre's_charge": 1.06, "centre's_neighbours": [{"atoms": "Ga2–P5", "group": "PH₂, which leaves", "length_ang": 2.327, "bond_order": 0.96, "charge": -0.2}, {"atoms": "Ga2–O1", "group": "OH", "length_ang": 1.893, "bond_order": 0.59, "charge": -0.87, "hydrogen_bonds_accepted": 1, "angle_from_the_leaving_atom": 132}, {"atoms": "Ga2–O3", "group": "OH", "length_ang": 1.918, "bond_order": 0.54, "charge": -0.82, "hydrogen_bonds_accepted": 1, "angle_from_the_leaving_atom": 127}, {"atoms": "Ga2–O4", "group": "OH₂", "length_ang": 2.212, "bond_order": 0.27, "charge": -0.69, "hydrogen_bonds_accepted": 0, "angle_from_the_leaving_atom": 93}, {"atoms": "Ga2–O10", "group": "O(P)", "length_ang": 2.212, "bond_order": 0.31, "charge": -0.99, "hydrogen_bonds_accepted": 0, "angle_from_the_leaving_atom": 92}], "other_changing_bonds": [{"atoms": "O3–H12", "length_ang": 1.338, "bond_order": 0.31}, {"atoms": "O6–H12", "length_ang": 1.12, "bond_order": 0.52}]}, {"point": "intermediate 1", "what": "an intermediate with the bond whole, and a new group other than water on the metal", "molecules": "GaH₇P₂O₆ + H₂O", "free_energy_at_25_C_kJ_per_mol": {"ωB97M-V": -45.1, "PBE0-D3(BJ)": -52.6, "r²SCAN-D4": -51.0, "LC-ωPBE-D3(BJ)": -46.8, "ωB97M-V in C-PCM": -44.1}, "energy_without_thermal_terms_by_ωB97M-V_kJ_per_mol": -108.1, "centre": "Ga2", "centre's_charge": 1.12, "centre's_neighbours": [{"atoms": "Ga2–P5", "group": "PH₂, which leaves", "length_ang": 2.315, "bond_order": 1.0, "charge": -0.17}, {"atoms": "Ga2–O1", "group": "OH", "length_ang": 1.871, "bond_order": 0.63, "charge": -0.88, "hydrogen_bonds_accepted": 1, "angle_from_the_leaving_atom": 125}, {"atoms": "Ga2–O3", "group": "OH₂", "length_ang": 1.993, "bond_order": 0.41, "charge": -0.69, "hydrogen_bonds_accepted": 0, "angle_from_the_leaving_atom": 114}, {"atoms": "Ga2–O10", "group": "O(P)", "length_ang": 1.9, "bond_order": 0.55, "charge": -0.98, "hydrogen_bonds_accepted": 0, "angle_from_the_leaving_atom": 117}]}, {"point": "saddle 2", "what": "Between the two ends of its descents, H12 moves from O1 to O9, H14 moves from O8 to O4 and H19 moves from O4 to P5.", "unstable_mode_per_cm": "1140i", "that_mode_mostly_changes": ["O4–H19", "P5–H19"], "free_energy_at_25_C_kJ_per_mol": {"ωB97M-V": 18.9, "PBE0-D3(BJ)": -3.7, "r²SCAN-D4": -6.6, "LC-ωPBE-D3(BJ)": 0.6, "ωB97M-V in C-PCM": 11.9}, "energy_without_thermal_terms_by_ωB97M-V_kJ_per_mol": -28.3, "centre": "Ga2", "centre's_charge": 1.18, "centre's_neighbours": [{"atoms": "Ga2–P5", "group": "PH₃, which leaves", "length_ang": 2.352, "bond_order": 0.8, "charge": 0.02}, {"atoms": "Ga2–O1", "group": "OH", "length_ang": 1.879, "bond_order": 0.6, "charge": -0.88, "hydrogen_bonds_accepted": 1, "angle_from_the_leaving_atom": 110}, {"atoms": "Ga2–O3", "group": "OH", "length_ang": 1.832, "bond_order": 0.73, "charge": -0.92, "hydrogen_bonds_accepted": 0, "angle_from_the_leaving_atom": 123}, {"atoms": "Ga2–O10", "group": "O(P)", "length_ang": 1.937, "bond_order": 0.48, "charge": -0.98, "hydrogen_bonds_accepted": 0, "angle_from_the_leaving_atom": 102}], "other_changing_bonds": [{"atoms": "O1–H12", "length_ang": 1.542, "bond_order": 0.18}, {"atoms": "O4–H19", "length_ang": 1.285, "bond_order": 0.35}, {"atoms": "P5–H19", "length_ang": 1.663, "bond_order": 0.57}, {"atoms": "O9–H12", "length_ang": 1.031, "bond_order": 0.64}]}, {"point": "intermediate 2", "what": "an intermediate with the bond whole, and a new group other than water on the metal", "molecules": "GaH₇P₂O₆ + H₂O", "free_energy_at_25_C_kJ_per_mol": {"ωB97M-V": -26.1, "PBE0-D3(BJ)": -36.0, "r²SCAN-D4": -38.6, "LC-ωPBE-D3(BJ)": -42.8, "ωB97M-V in C-PCM": -29.0}, "energy_without_thermal_terms_by_ωB97M-V_kJ_per_mol": -82.8, "centre": "Ga2", "centre's_charge": 1.22, "centre's_neighbours": [{"atoms": "Ga2–P5", "group": "PH₃, which leaves", "length_ang": 2.391, "bond_order": 0.71, "charge": 0.33}, {"atoms": "Ga2–O1", "group": "OH", "length_ang": 1.852, "bond_order": 0.65, "charge": -0.88, "hydrogen_bonds_accepted": 1, "angle_from_the_leaving_atom": 112}, {"atoms": "Ga2–O3", "group": "OH", "length_ang": 1.838, "bond_order": 0.68, "charge": -0.88, "hydrogen_bonds_accepted": 1, "angle_from_the_leaving_atom": 115}, {"atoms": "Ga2–O9", "group": "O(P)", "length_ang": 1.89, "bond_order": 0.55, "charge": -0.98, "hydrogen_bonds_accepted": 0, "angle_from_the_leaving_atom": 104}], "imaginary_modes_counted_as_real_per_cm": ["50i"]}, {"point": "held point 1", "what": "No lower saddle was found for this part, in which Ga2–P5 breaks. In its place this is the structure relaxed with Ga2–P5 held apart, from which DFT falls to the bonded side when it's let go.", "force_left_on_that_bond_eV_per_ang": 0.06, "free_energy_at_25_C_kJ_per_mol": {"ωB97M-V": -26.3, "PBE0-D3(BJ)": -20.9, "r²SCAN-D4": -26.7, "LC-ωPBE-D3(BJ)": -29.5, "ωB97M-V in C-PCM": -23.1}, "energy_without_thermal_terms_by_ωB97M-V_kJ_per_mol": -70.4, "note": "By ωB97M-V, with the thermal terms, it lies under a neighbouring minimum, and so is no barrier from that side.", "centre": "Ga2", "centre's_charge": 1.41, "centre's_neighbours": [{"atoms": "Ga2–P5", "group": "PH₃, which leaves", "length_ang": 3.888, "bond_order": 0.05, "charge": 0.04}, {"atoms": "Ga2–O1", "group": "OH", "length_ang": 1.84, "bond_order": 0.66, "charge": -0.88, "hydrogen_bonds_accepted": 1, "angle_from_the_leaving_atom": 79}, {"atoms": "Ga2–O3", "group": "OH", "length_ang": 1.809, "bond_order": 0.76, "charge": -0.91, "hydrogen_bonds_accepted": 0, "angle_from_the_leaving_atom": 77}, {"atoms": "Ga2–O4", "group": "OH₂", "length_ang": 1.967, "bond_order": 0.41, "charge": -0.66, "hydrogen_bonds_accepted": 0, "angle_from_the_leaving_atom": 177}, {"atoms": "Ga2–O10", "group": "O(P)", "length_ang": 1.875, "bond_order": 0.55, "charge": -0.98, "hydrogen_bonds_accepted": 0, "angle_from_the_leaving_atom": 75}]}, {"point": "the products' complex", "molecules": "GaH₆PO₇ + H₃P", "free_energy_at_25_C_kJ_per_mol": {"ωB97M-V": -28.7, "PBE0-D3(BJ)": -28.5, "r²SCAN-D4": -33.1, "LC-ωPBE-D3(BJ)": -34.9, "ωB97M-V in C-PCM": -28.0}, "energy_without_thermal_terms_by_ωB97M-V_kJ_per_mol": -75.4, "centre": "Ga2", "centre's_charge": 1.43, "centre's_neighbours": [{"atoms": "Ga2–P5", "group": "PH₃, which leaves", "length_ang": 4.242, "bond_order": 0, "charge": 0.08}, {"atoms": "Ga2–O1", "group": "OH₂", "length_ang": 1.954, "bond_order": 0.43, "charge": -0.67, "hydrogen_bonds_accepted": 0}, {"atoms": "Ga2–O3", "group": "OH", "length_ang": 1.81, "bond_order": 0.76, "charge": -0.91, "hydrogen_bonds_accepted": 0}, {"atoms": "Ga2–O4", "group": "OH", "length_ang": 1.845, "bond_order": 0.65, "charge": -0.88, "hydrogen_bonds_accepted": 1}, {"atoms": "Ga2–O9", "group": "O(P)", "length_ang": 1.875, "bond_order": 0.55, "charge": -0.98, "hydrogen_bonds_accepted": 0}]}], "barrier": {"at_25_C_kJ_per_mol": {"ωB97M-V": 64.0, "PBE0-D3(BJ)": 49.0, "r²SCAN-D4": 44.4, "LC-ωPBE-D3(BJ)": 47.5, "ωB97M-V in C-PCM": 56.0}, "range_over_the_methods_kJ_per_mol": 19.6, "that_range_as_percent_of_ωB97M-V's_barrier": 31, "by_ωB97M-V_it_runs": "from intermediate 1 to saddle 2", "its_parts_by_ωB97M-V_kJ_per_mol": {"energy_in_a_vacuum": -5.1, "the_continuum": 84.9, "zero_point_energy": -16.9, "thermal_enthalpy": -1.4, "minus_T_times_entropy": 2.5}, "the_same_rise_by_the_structures'_B3LYP-D4_kJ_per_mol": 58.3}, "rates": [{"celsius": 25, "barrier_by_ωB97M-V_kJ_per_mol": 64.0, "log10_of_the_rate_per_second_with_1_mol_per_L_of_etchant": {"ωB97M-V": 1.6, "PBE0-D3(BJ)": 4.2, "r²SCAN-D4": 5.0, "LC-ωPBE-D3(BJ)": 4.5, "ωB97M-V in C-PCM": 3.0}}, {"celsius": 80, "barrier_by_ωB97M-V_kJ_per_mol": 64.4, "log10_of_the_rate_per_second_with_1_mol_per_L_of_etchant": {"ωB97M-V": 3.3, "PBE0-D3(BJ)": 5.6, "r²SCAN-D4": 6.3, "LC-ωPBE-D3(BJ)": 5.8, "ωB97M-V in C-PCM": 4.5}}, {"celsius": 160, "barrier_by_ωB97M-V_kJ_per_mol": 64.9, "log10_of_the_rate_per_second_with_1_mol_per_L_of_etchant": {"ωB97M-V": 5.1, "PBE0-D3(BJ)": 6.9, "r²SCAN-D4": 7.5, "LC-ωPBE-D3(BJ)": 7.1, "ωB97M-V in C-PCM": 6.1}}], "net_reaction": {"about": "That bond's reaction with the neutral reagent, between separate molecules in the continuum with no explicit water, each at 1 mol/L but for water, which is pure. Against eight measured equilibria, ωB97M-V's net reactions are 28 kJ/mol (109%) too favourable for the four in which HF replaces a borate's OH, and 6 (47%) off on average for the rest.", "smiles": "O=P(O)(O)O + [OH][Ga]([OH])(<-[OH2])[PH2] >> O=P(O)(O)[O][Ga]([OH])([OH])<-[OH2] + P", "free_energy_at_25_C_kJ_per_mol": {"ωB97M-V": -54.9, "PBE0-D3(BJ)": -47.9, "r²SCAN-D4": -54.7, "LC-ωPBE-D3(BJ)": -55.5, "CCSD(T)": -52.4, "ωB97M-V in C-PCM": -61.3}, "energy_without_thermal_terms_by_ωB97M-V_kJ_per_mol": -61.0}, "other_saddles_or_held_points": {"about": "These are the structures' own B3LYP-D4 energies, with no thermal terms, above the reactants' complex. None is on the paths above.", "list": [{"between": ["intermediate 2", "an intermediate with the bond whole, and no new group other than water on the metal"], "is_a_saddle": true, "energy_kJ_per_mol": 51.6, "changing_bonds_ang": ["Ga–O 2.61"]}, {"between": ["the reactants' complex", "an intermediate with the bond whole, and no new group other than water on the metal"], "is_a_saddle": true, "energy_kJ_per_mol": 67.9, "changing_bonds_ang": ["O–H 1.57", "P–H 1.62", "O–H 1.02", "O–H 1.33"]}]}, "starts_in_the_search": 10751, "series": ["Ga(OH)₂(H₂O) bound to an element of group V, in which what changes is the group that leaves", "M(OH)₂(H₂O)–PH₂, in which what changes is the element M", "Ga(OH)₂(H₂O)–PH₂ with each etchant"], "structures_ang": {"the separate cluster": ["O -1.151 -0.376 1.801", "Ga -0.416 0.372 0.276", "O -0.012 2.095 0.812", "O 1.518 -0.405 0.326", "P -1.247 -0.120 -1.848", "H -1.547 -1.241 1.620", "H 0.282 2.644 0.070", "H 1.588 -1.322 0.006", "H 1.930 -0.399 1.209", "H -0.044 0.250 -2.509", "H -0.902 -1.498 -1.764"], "the reactants' complex": ["O -0.347 -1.196 1.249", "Ga 1.388 -0.521 0.596", "O 1.055 1.268 0.945", "O 1.029 -0.576 -1.350", "P 3.276 -1.729 1.167", "O -1.165 2.262 -0.030", "P -1.946 1.091 -0.773", "O -2.343 0.021 0.216", "O -1.142 0.619 -1.963", "O -3.297 1.799 -1.243", "H -1.186 -0.744 0.845", "H 1.838 1.825 0.819", "H 0.150 -0.116 -1.644", "H 1.050 -1.460 -1.756", "H 2.666 -2.970 0.832", "H 2.904 -1.793 2.538", "H -0.279 1.942 0.351", "H -3.187 2.435 -1.971", "H -0.463 -2.158 1.172"], "saddle 1": ["O -1.276 -1.078 -0.293", "Ga 0.296 -0.553 0.621", "O 1.543 -0.434 -0.831", "O 0.971 -2.650 0.808", "P 0.720 -0.087 2.862", "O 0.642 1.414 -2.147", "P -0.565 1.803 -1.253", "O -0.990 3.278 -1.602", "O -1.843 0.994 -1.662", "O -0.235 1.552 0.197", "H -1.957 -1.400 0.316", "H 1.171 0.574 -1.628", "H 0.472 -3.165 1.465", "H 0.899 -3.151 -0.022", "H -0.540 0.535 3.077", "H 0.305 -1.357 3.347", "H 2.454 -0.302 -0.526", "H -0.275 3.939 -1.571", "H -1.791 0.087 -1.158"], "intermediate 1": ["O -0.022 0.129 1.897", "Ga -0.969 0.869 0.463", "O 0.530 1.530 -0.672", "O 2.357 -0.351 -0.889", "P -2.726 2.360 0.681", "O -0.196 -2.294 1.022", "P -0.753 -2.131 -0.454", "O 0.505 -2.254 -1.422", "O -1.715 -3.203 -0.805", "O -1.299 -0.688 -0.574", "H -0.438 0.314 2.753", "H 0.906 2.388 -0.412", "H 1.291 0.879 -0.760", "H 1.220 -1.583 -1.254", "H -2.613 2.809 -0.664", "H -1.890 3.384 1.206", "H -0.067 -1.402 1.499", "H 2.827 -0.528 -0.056", "H 3.050 -0.230 -1.559"], "saddle 2": ["O 1.221 1.391 -1.331", "Ga 1.537 -0.072 -0.194", "O 3.248 -0.076 0.461", "O -2.375 -1.748 -0.370", "P 0.476 -1.989 -1.048", "O -1.088 2.153 2.433", "P -0.970 1.195 1.165", "O -2.202 0.352 1.169", "O -0.888 2.137 -0.098", "O 0.364 0.435 1.261", "H 1.954 2.026 -1.329", "H -0.047 1.968 -0.669", "H 3.577 -0.976 0.603", "H -2.346 -0.919 0.215", "H 1.115 -3.117 -0.499", "H 0.812 -2.107 -2.410", "H -0.352 2.780 2.540", "H -2.882 -1.507 -1.165", "H -1.155 -1.927 -0.734"], "intermediate 2": ["O -0.025 1.751 0.783", "Ga 0.821 0.150 0.396", "O 1.606 0.189 -1.266", "O -0.579 0.260 -2.868", "P 2.268 -0.559 2.162", "O -2.413 0.690 0.666", "P -2.128 -0.809 0.216", "O -2.365 -0.875 -1.346", "O -0.619 -1.071 0.476", "O -3.052 -1.750 0.892", "H -1.578 1.260 0.700", "H 2.184 -0.572 -1.434", "H -1.680 -0.398 -1.925", "H 0.275 0.250 -2.358", "H 1.659 -0.536 3.426", "H 3.423 0.225 2.307", "H -0.768 1.197 -3.032", "H 0.228 2.470 0.183", "H 2.744 -1.872 2.020"], "held point 1": ["O -1.097 1.449 0.316", "Ga 0.335 1.106 -0.788", "O 1.994 1.813 -0.649", "O -0.237 1.775 -2.547", "P 1.628 -0.287 2.605", "O -1.807 -2.092 -1.566", "P -0.741 -1.790 -0.410", "O -0.164 -3.083 0.012", "O -1.535 -1.079 0.759", "O 0.263 -0.758 -0.978", "H -0.881 2.038 1.056", "H 2.420 1.509 0.168", "H -1.119 1.493 -2.852", "H 0.378 1.631 -3.289", "H 2.415 -0.501 3.767", "H 1.481 -1.664 2.300", "H -2.246 -1.306 -1.936", "H -1.485 -0.067 0.724", "H 0.399 -0.188 3.308"], "the products' complex": ["O 0.026 2.252 0.092", "Ga 1.027 0.900 -0.903", "O 2.526 1.776 -1.415", "O -0.154 0.064 -2.047", "P -2.319 0.731 1.700", "O 1.829 -2.793 0.374", "P 0.637 -1.765 0.666", "O 0.101 -2.079 2.007", "O 1.215 -0.340 0.491", "O -0.434 -1.985 -0.477", "H -0.743 1.874 0.609", "H 2.966 1.336 -2.159", "H -0.402 -1.287 -1.213", "H 0.196 -0.058 -2.943", "H -2.791 -0.476 1.133", "H -3.587 1.290 1.993", "H 2.277 -2.669 -0.481", "H -2.058 0.220 2.994", "H -0.312 3.008 -0.420"]}, "run_times": ["search by a learned potential (OrbMol-v2) plus a model of solvation, 5 runs (11 to 19 atoms): 83 to 1,223 s each on 16 vCPUs (AMD EPYC, Intel Xeon).", "convergence of saddles, with the descents to their ends, by B3LYP-D4 in C-PCM water, in PySCF, 6 runs (19 atoms): 297 to 762 s each on 8 vCPUs (AMD EPYC, Intel Xeon).", "relaxation of the lowest candidates by B3LYP-D4 in C-PCM water, in PySCF, 5 runs (15 to 19 atoms): 302 to 376 s each on 8 vCPUs (AMD EPYC, Intel Xeon).", "vibrations by B3LYP-D4 in C-PCM water, in PySCF, 8 runs (15 to 19 atoms): 239 to 588 s each on 16 vCPUs (AMD EPYC, Intel Xeon).", "def2-TZVPD single points in PySCF, in four functionals in SMD water, and in ωB97M-V also in C-PCM and a vacuum, 14 runs (4 to 19 atoms): 18 to 650 s each on 4 vCPUs (AMD EPYC, Intel Xeon).", "relaxation of the lowest candidates by B3LYP-D4 in C-PCM water, in PySCF, 3 runs (4 to 11 atoms): 14 to 141 s each on 4 vCPUs (AMD EPYC).", "vibrations by B3LYP-D4 in C-PCM water, in PySCF, 3 runs (4 to 11 atoms): 8 to 197 s each on 4 vCPUs (AMD EPYC).", "search by a learned potential (OrbMol-v2) plus a model of solvation, 2 runs (4 to 8 atoms): 14 to 161 s each on 4 vCPUs (AMD EPYC)."]}